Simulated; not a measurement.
{"formula": "C9H8MnO8", "space_group": "P-1", "property": "electric field gradients and quadrupole couplings", "method": {"name": "r²SCAN+rVV10", "program": "dft", "known_error": "In our tests on 74 crystals, none a known magnet or with a U, 83 quadrupole couplings lay typically 10% from the measured ones, but small ones can be far off, and in four salts with nearly degenerate d orbitals Fe's Mössbauer splittings were mostly 1.6 to 3 times too large."}, "notes": ["The gradients are for atoms at rest. Vzz is the tensor's principal value of largest size. A coupling is the size of eQVzz/h, for the isotope's tabulated quadrupole moment Q (Stone, IAEA, INDC(NDS)-0833, 2021). A site's number counts its element's sites in the structure's order.", "The gradients are those of the magnetic state, whose order, uneven filling of the orbitals or slight distortion can give a site a gradient or an asymmetry that the structure's symmetry forbids. Where it makes a site's atoms differ, the largest is given. An NQR line leaves out the hyperfine field of that order, which would split it.", "Our tests had no ²H. Where water or a CH₃, NH₃ or NH₄ group turns, a measured coupling is an average, and can be far smaller.", "The remaining notes are on the crystal's structure and ground state.", "Without a U, the gap in r²SCAN+rVV10 of a compound with moments on an open d shell can be several times too narrow.", "r²SCAN+rVV10 can choose the wrong magnetic order, or give one to a crystal that really has none."], "caution": "Some of these results are doubtful; see the notes after them.", "values": {"sites": {"Mn": {"Vzz_1e21_V_per_m2": -2.17, "asymmetry": 0.56, "Vzz_axis": "towards a neighbouring O", "isotope": "55Mn", "quadrupole_coupling_size_MHz": 17.3, "highest_NQR_line_MHz": 4.93}, "H1": {"Vzz_1e21_V_per_m2": 2.87, "asymmetry": 0.03, "isotope": "2H", "quadrupole_coupling_size_MHz": 0.199, "highest_NQR_line_MHz": 0.15}, "H2": {"Vzz_1e21_V_per_m2": 2.83, "asymmetry": 0.07, "isotope": "2H", "quadrupole_coupling_size_MHz": 0.196, "highest_NQR_line_MHz": 0.15}, "H3": {"Vzz_1e21_V_per_m2": 2.92, "asymmetry": 0.12, "isotope": "2H", "quadrupole_coupling_size_MHz": 0.202, "highest_NQR_line_MHz": 0.158}, "H4": {"Vzz_1e21_V_per_m2": 2.1, "asymmetry": 0.12, "isotope": "2H", "quadrupole_coupling_size_MHz": 0.145, "highest_NQR_line_MHz": 0.113}, "H5": {"Vzz_1e21_V_per_m2": 2.88, "asymmetry": 0.04, "isotope": "2H", "quadrupole_coupling_size_MHz": 0.199, "highest_NQR_line_MHz": 0.151}, "H6": {"Vzz_1e21_V_per_m2": 3.24, "asymmetry": 0.08, "isotope": "2H", "quadrupole_coupling_size_MHz": 0.224, "highest_NQR_line_MHz": 0.173}, "H7": {"Vzz_1e21_V_per_m2": 2.71, "asymmetry": 0.11, "isotope": "2H", "quadrupole_coupling_size_MHz": 0.187, "highest_NQR_line_MHz": 0.146}, "H8": {"Vzz_1e21_V_per_m2": 2.59, "asymmetry": 0.13, "isotope": "2H", "quadrupole_coupling_size_MHz": 0.179, "highest_NQR_line_MHz": 0.14}, "C1": {"Vzz_1e21_V_per_m2": 3.59, "asymmetry": 0.38}, "C2": {"Vzz_1e21_V_per_m2": 3.81, "asymmetry": 0.33}, "C3": {"Vzz_1e21_V_per_m2": 2.16, "asymmetry": 0.37}, "C4": {"Vzz_1e21_V_per_m2": 2.97, "asymmetry": 0.28}, "C5": {"Vzz_1e21_V_per_m2": 3.53, "asymmetry": 0.05}, "C6": {"Vzz_1e21_V_per_m2": 2.79, "asymmetry": 0.16}, "C7": {"Vzz_1e21_V_per_m2": 2.02, "asymmetry": 0.73}, "C8": {"Vzz_1e21_V_per_m2": 3.63, "asymmetry": 0.09}, "C9": {"Vzz_1e21_V_per_m2": 3.63, "asymmetry": 0.8}, "O1": {"Vzz_1e21_V_per_m2": -13.2, "asymmetry": 0.66, "isotope": "17O", "quadrupole_coupling_size_MHz": 8.17, "highest_NQR_line_MHz": 2.29}, "O2": {"Vzz_1e21_V_per_m2": -11.1, "asymmetry": 0.89, "isotope": "17O", "quadrupole_coupling_size_MHz": 6.86, "highest_NQR_line_MHz": 1.85}, "O3": {"Vzz_1e21_V_per_m2": -12.1, "asymmetry": 0.68, "isotope": "17O", "quadrupole_coupling_size_MHz": 7.48, "highest_NQR_line_MHz": 2.09}, "O4": {"Vzz_1e21_V_per_m2": -12.2, "asymmetry": 0.59, "isotope": "17O", "quadrupole_coupling_size_MHz": 7.56, "highest_NQR_line_MHz": 2.14}, "O5": {"Vzz_1e21_V_per_m2": 12.4, "asymmetry": 0.12, "isotope": "17O", "quadrupole_coupling_size_MHz": 7.66, "highest_NQR_line_MHz": 2.29}, "O6": {"Vzz_1e21_V_per_m2": -10.3, "asymmetry": 0.87, "isotope": "17O", "quadrupole_coupling_size_MHz": 6.35, "highest_NQR_line_MHz": 1.71}, "O7": {"Vzz_1e21_V_per_m2": -14.5, "asymmetry": 0.39, "isotope": "17O", "quadrupole_coupling_size_MHz": 8.98, "highest_NQR_line_MHz": 2.62}, "O8": {"Vzz_1e21_V_per_m2": -10.2, "asymmetry": 0.91, "isotope": "17O", "quadrupole_coupling_size_MHz": 6.3, "highest_NQR_line_MHz": 1.69}}}, "structure": {"cell": {"a": 6.254, "b": 7.275, "c": 10.69, "alpha": 91.67, "beta": 99.17, "gamma": 100.49}, "sites": [["Mn", "2i", 0.2344, 0.377, 0.4189], ["H", "2i", 0.1861, 0.5522, 0.9008], ["H", "2i", 0.2577, 0.8928, 0.9556], ["H", "2i", 0.2553, 0.9584, 0.3203], ["H", "2i", 0.3288, 0.7382, 0.2031], ["H", "2i", 0.3488, 0.1201, 0.1419], ["H", "2i", 0.3366, 0.7137, 0.5768], ["H", "2i", 0.3995, 0.7508, 0.442], ["H", "2i", 0.5103, 0.969, 0.3186], ["C", "2i", 0.106, 0.3569, 0.6796], ["C", "2i", 0.1185, 0.9488, 0.7149], ["C", "2i", 0.1585, 0.2837, 0.8079], ["C", "2i", 0.1774, 0.0964, 0.8227], ["C", "2i", 0.2018, 0.408, 0.9139], ["C", "2i", 0.2442, 0.0379, 0.9435], ["C", "2i", 0.2706, 0.3498, 0.0342], ["C", "2i", 0.2928, 0.1638, 0.0484], ["C", "2i", 0.3242, 0.4831, 0.1464], ["O", "2i", 0.0193, 0.5, 0.6722], ["O", "2i", 0.0857, 0.1083, 0.3252], ["O", "2i", 0.1583, 0.2714, 0.5881], ["O", "2i", 0.2704, 0.8821, 0.679], ["O", "2i", 0.2987, 0.6537, 0.122], ["O", "2i", 0.3688, 0.8791, 0.3199], ["O", "2i", 0.3896, 0.4369, 0.2542], ["O", "2i", 0.4105, 0.6634, 0.5122]], "relaxed_in": "r²SCAN+rVV10", "starting_structure": "a measured one from the Crystallography Open Database"}, "ground_state": {"method": "r²SCAN+rVV10", "program": "dft", "energy_above_hull_meV_per_atom": 119, "magnetic_order": "antiferromagnetic"}, "notes_on_the_results": {"notes": ["By Löwdin's projections, Mn's d orbitals hold 5.21 electrons, and dxy + dx²−y² − (dxz + dyz)/2 − dz² is 0.00, with z along the axis of Vzz. These counts move charge from anions to cations, so they compare only between sites with like neighbours, and to about 0.03 electron. A positive imbalance makes Vzz more positive, but uneven p orbitals, which aren't counted, often outweigh it.", "Where the asymmetry is near 1, Vzz's sign and axis say little."]}, "run_times": {"this_property": ["r²SCAN+rVV10 single point with electric field gradients (52 atoms, 90 k-points, spin-polarised): 2.7 min on 16 vCPUs (AMD EPYC).", "r²SCAN+rVV10 single point (52 atoms, 90 k-points, spin-polarised): 3.3 min on 16 vCPUs (AMD EPYC).", "Together these used 96 vCPU-minutes."]}}